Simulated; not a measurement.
{"material": "amorphous SiO₂/largely crystalline HfO₂ with an oxide layer of 75% Zr and 25% P", "family": "dipole layers between amorphous silica and largely crystalline hafnia", "design": {"dopant": "P", "codopant": "Zr", "share": 75}, "added_cations_1e14_per_cm2": {"P": 1.81, "Zr": 5.44}, "method": "Learned potentials made this structure. NEP89 quenched the two films, and PET-MAD relaxed them, and then, with every mass set to 25 u, melted the middle of the stack at 5000 K, held it at 3200 K for 4.5 ps, cooled it to 1400 K in 9 ps and then to 100 K, and relaxed it. r²SCAN at 500 eV (PAW, Γ point, dipole correction) then relaxed it for up to 12 steps, towards 0.12 eV/Å. Atoms tagged 0 stayed where the potentials put them, and those tagged 2 moved as one body. The undoped stacks' and crystalline oxides' values were calculated beforehand in the DFT code, with the same PAW files. A threshold shift is the vacuum step of a blank, which is the same stack with a layer of HfO₂, less this stack's. In trials with P alone, no chain of bonds joined the silica to the hafnia in 3 of 16 cells. The shift of such a cell is that of two separate faces with the oxide between them, and not of a bonded gate stack.", "check_against_measurements": "This method missed its check: for six elements, differences between mean shifts were 0.32 V off, where 0.25 was allowed and predicting no change gives 0.44. That supports a large change's direction, and not its size. The other quantities are unchecked. No measured shift was compared for P. No measured shift was compared for Zr.", "limits": "There is no silicon channel, gate metal or fixed charge, and the layer was put at the interface by hand. The potentials have no explicit long-range electrostatics. PET-MAD's energies favour large dipoles more than r²SCAN's do, so it probably exaggerates differences between layers. The slab's free faces can set its gap. The melt's height is fixed by an assumed volume for each oxide, which the added thickness mostly repeats.", "note": "This is one small glass. Its step scatters from glass to glass by 0.6 to 1.2 V, depending on the layer, so only the mean of many is a prediction. A state's shares are as the DFT code divides it among the atoms, and another division would give other shares.", "zero_of_the_shifts": "The blank only adds HfO₂ to HfO₂, which should shift nothing, yet its vacuum step lies 0.26 ± 0.05 V from that of the stack with no layer, for an unknown cause. So the zero of these shifts is unsure by about that much, and those from the blank were mostly more negative than the measured ones. This layer's mean shift is negative from the blank and positive from the stack with no layer, so the calculation doesn't show which way it moves a threshold.", "threshold_shift_of_all_cells_V": {"mean": -0.114, "standard_error": 0.075, "cells": 125, "mean_from_the_stack_with_no_layer": 0.138}, "r2SCAN": {"vacuum_step_hafnia_less_silica_eV": -0.264, "slab_gap_eV": 3.528, "highest_filled_state_shares": {"Si": 0.0, "O": 0.96, "Hf": 0.04, "Zr": 0.0, "P": 0.0}, "lowest_empty_state_shares": {"Si": 0.0, "O": 0.34, "Hf": 0.15, "Zr": 0.51, "P": 0.0}, "threshold_shift_V": -1.337, "largest_force_left_eV_per_angstrom": 0.06, "dopants": {"P": {"effective_coordination_number": 3.97, "oxygen_bond_angstrom": 1.538, "share_of_its_oxygens_on_Si": 0.25, "share_of_its_oxygens_on_Hf": 0.25}, "Zr": {"effective_coordination_number": 4.89, "oxygen_bond_angstrom": 2.054, "share_of_its_oxygens_on_Si": 0.23, "share_of_its_oxygens_on_Hf": 0.62}}, "Si_O_Si_bridges": 43, "oxygens_on_one_Si": 10, "O_O_bonds": 0}, "structure_from_the_learned_potentials": {"cell_angstrom": [10.5, 10.5, 30.0], "elements": "Si Si Si Si O Si O O O O O O O O Si O Si O O O O Si Si O Si O Si Si O Si O Si O O Si O O Si Si O Si O O O Si O Si O O O O O O O O Si O O O Si O O O O O O Si O O O Si O O O O Hf Hf Hf O O Hf O Hf O Hf O O Hf O O Hf Hf O O Hf Hf O O Hf Hf O O O O Hf O O Hf O Hf O O Hf O O O O O O O Hf O O O O Hf Hf O O O O O Hf Hf O O O O O O O O Hf Hf Zr Zr Zr O O O O O Zr O Zr Zr P P O O O O O O O O O O O", "tags": "1011010101001010100110011001000000101001000111001101111100101101010111101222222221111221111221211111112211122121212122121112112122111222121222221111111111111111111111111", "positions_angstrom": [[8.189, 0.05, 11.476], [0.029, 0.477, 6.488], [5.936, 2.076, 11.923], [2.057, 2.156, 10.223], [0.359, 4.674, 5.849], [9.658, 2.632, 11.208], [9.82, 3.483, 7.871], [9.349, 1.157, 11.895], [0.684, 6.24, 8.058], [8.126, 9.276, 12.439], [0.181, 1.954, 5.836], [3.672, 9.9, 8.14], [10.431, 7.592, 10.177], [10.15, 7.222, 5.86], [4.55, 3.828, 9.793], [7.643, 7.976, 5.938], [10.336, 6.164, 9.423], [6.54, 6.491, 7.736], [8.519, 3.264, 5.568], [4.344, 10.032, 10.815], [0.777, 9.038, 12.184], [5.299, 6.483, 8.748], [2.772, 0.63, 7.539], [3.687, 5.663, 13.179], [1.05, 8.673, 10.648], [7.267, 3.893, 7.79], [9.726, 9.904, 9.009], [1.463, 2.68, 15.134], [4.418, 3.445, 8.239], [9.18, 8.419, 6.364], [9.658, 9.838, 5.689], [4.358, 3.107, 6.669], [4.987, 6.878, 5.657], [2.139, 1.494, 8.767], [10.446, 5.19, 12.129], [1.559, 10.446, 6.696], [4.605, 1.496, 12.598], [0.732, 6.16, 6.428], [6.57, 6.749, 6.148], [5.099, 7.972, 9.403], [3.713, 6.039, 6.32], [9.44, 8.628, 7.983], [3.912, 6.239, 7.924], [5.621, 2.97, 10.64], [3.901, 9.065, 9.571], [2.436, 3.966, 14.84], [8.556, 4.02, 8.745], [9.779, 0.637, 7.933], [6.81, 0.835, 11.451], [1.083, 5.565, 13.218], [2.232, 6.563, 5.927], [0.525, 2.538, 10.4], [5.207, 5.327, 9.887], [10.128, 0.368, 15.529], [8.524, 3.14, 10.134], [3.633, 0.328, 12.05], [7.074, 5.351, 5.497], [8.817, 5.601, 9.068], [9.834, 3.711, 12.401], [9.993, 3.36, 6.26], [0.487, 5.211, 10.587], [2.331, 1.043, 11.382], [3.708, 4.437, 5.972], [0.63, 9.962, 9.759], [3.584, 1.677, 6.58], [1.185, 1.903, 13.755], [7.146, 3.866, 6.166], [3.074, 3.433, 10.395], [2.552, 8.31, 10.139], [8.465, 10.043, 9.977], [2.37, 5.434, 14.177], [5.812, 2.971, 5.935], [8.076, 2.839, 17.476], [0.703, 6.648, 24.45], [7.706, 6.648, 24.443], [4.206, 0.029, 22.972], [5.955, 2.694, 24.073], [7.705, 0.031, 22.974], [5.955, 4.164, 22.68], [9.457, 6.693, 22.487], [9.454, 2.693, 24.079], [5.804, 5.681, 18.717], [5.799, 9.476, 17.615], [7.729, 5.778, 17.096], [1.35, 7.048, 17.162], [5.956, 6.692, 22.487], [9.456, 4.165, 22.689], [4.274, 1.894, 16.726], [2.54, 6.537, 15.38], [4.228, 5.8, 20.811], [9.153, 4.333, 16.512], [7.706, 5.279, 22.97], [7.701, 3.841, 24.5], [7.592, 5.618, 20.635], [0.706, 5.281, 22.975], [9.194, 9.956, 19.819], [6.5, 2.91, 19.948], [9.307, 4.76, 18.834], [7.324, 4.298, 18.886], [2.462, 10.256, 20.219], [2.493, 8.708, 17.117], [10.373, 8.519, 17.072], [2.452, 1.445, 22.49], [2.454, 9.417, 22.689], [1.059, 10.254, 16.95], [0.508, 10.252, 20.764], [1.574, 9.371, 15.063], [0.703, 0.031, 22.976], [5.957, 1.441, 22.49], [5.882, 6.842, 20.382], [2.451, 6.696, 22.492], [5.04, 0.879, 18.288], [4.205, 5.28, 22.971], [8.803, 8.039, 19.585], [4.207, 6.646, 24.446], [4.946, 7.822, 16.723], [9.454, 9.416, 22.684], [4.206, 3.839, 24.498], [4.292, 0.303, 20.847], [5.956, 9.414, 22.683], [6.08, 1.038, 20.152], [7.693, 0.092, 20.936], [7.567, 9.311, 16.597], [0.705, 1.399, 24.45], [2.836, 8.363, 20.097], [9.622, 6.25, 20.168], [2.455, 2.693, 24.076], [2.328, 1.641, 16.09], [7.704, 9.09, 24.5], [0.702, 9.091, 24.501], [0.791, 5.41, 20.924], [4.381, 3.736, 17.361], [2.398, 6.49, 20.234], [2.454, 7.944, 24.077], [4.206, 9.088, 24.5], [0.705, 3.841, 24.503], [7.814, 3.938, 14.992], [7.705, 1.398, 24.449], [2.905, 6.058, 18.191], [4.204, 1.397, 24.445], [2.455, 4.166, 22.687], [9.454, 1.444, 22.493], [5.956, 7.942, 24.073], [9.454, 7.942, 24.073], [8.647, 7.514, 16.606], [4.578, 5.723, 17.1], [0.858, 10.45, 13.626], [8.325, 7.398, 14.697], [4.78, 7.804, 13.929], [5.771, 8.527, 19.386], [5.249, 5.582, 15.095], [10.261, 6.044, 16.32], [8.496, 0.799, 16.788], [3.082, 10.04, 13.335], [3.593, 8.847, 15.29], [7.836, 7.362, 12.892], [4.999, 6.294, 13.776], [6.958, 2.722, 14.629], [7.413, 0.247, 18.57], [6.728, 2.909, 13.085], [4.663, 10.366, 15.993], [0.161, 3.192, 15.928], [2.196, 0.482, 18.47], [9.966, 0.393, 18.168], [7.713, 1.431, 14.925], [9.228, 6.234, 12.224], [6.156, 6.152, 12.788], [5.591, 2.596, 15.304], [0.683, 6.97, 19.056]]}, "structure_after_r2SCAN": {"cell_angstrom": [10.5, 10.5, 30.0], "elements": "Si Si Si Si O Si O O O O O O O O Si O Si O O O O Si Si O Si O Si Si O Si O Si O O Si O O Si Si O Si O O O Si O Si O O O O O O O O Si O O O Si O O O O O O Si O O O Si O O O O Hf Hf Hf O O Hf O Hf O Hf O O Hf O O Hf Hf O O Hf Hf O O Hf Hf O O O O Hf O O Hf O Hf O O Hf O O O O O O O Hf O O O O Hf Hf O O O O O Hf Hf O O O O O O O O Hf Hf Zr Zr Zr O O O O O Zr O Zr Zr P P O O O O O O O O O O O", "tags": "1011010101001010100110011001000000101001000111001101111100101101010111101222222221111221111221211111112211122121212122121112112122111222121222221111111111111111111111111", "positions_angstrom": [[8.211, 0.065, 11.488], [0.029, 0.477, 6.488], [5.957, 2.09, 11.911], [2.066, 2.163, 10.221], [0.359, 4.674, 5.849], [9.674, 2.65, 11.208], [9.82, 3.483, 7.871], [9.365, 1.178, 11.886], [0.684, 6.24, 8.058], [8.171, 9.31, 12.471], [0.181, 1.954, 5.836], [3.672, 9.9, 8.14], [10.436, 7.6, 10.168], [10.15, 7.222, 5.86], [4.555, 3.828, 9.792], [7.643, 7.976, 5.938], [10.337, 6.168, 9.425], [6.54, 6.491, 7.736], [8.519, 3.264, 5.568], [4.375, 10.052, 10.786], [0.778, 9.046, 12.179], [5.299, 6.483, 8.748], [2.772, 0.63, 7.539], [3.746, 5.654, 13.128], [1.056, 8.679, 10.648], [7.267, 3.893, 7.79], [9.726, 9.904, 9.009], [1.503, 2.705, 15.097], [4.418, 3.445, 8.239], [9.18, 8.419, 6.364], [9.658, 9.838, 5.689], [4.358, 3.107, 6.669], [4.987, 6.878, 5.657], [2.139, 1.494, 8.767], [10.477, 5.205, 12.123], [1.559, 10.446, 6.696], [4.621, 1.515, 12.576], [0.732, 6.16, 6.428], [6.57, 6.749, 6.148], [5.102, 7.974, 9.393], [3.713, 6.039, 6.32], [9.44, 8.628, 7.983], [3.912, 6.239, 7.924], [5.635, 2.963, 10.612], [3.908, 9.07, 9.569], [2.487, 3.987, 14.81], [8.556, 4.02, 8.745], [9.779, 0.637, 7.933], [6.829, 0.843, 11.446], [1.138, 5.58, 13.182], [2.232, 6.563, 5.927], [0.537, 2.549, 10.397], [5.208, 5.328, 9.882], [10.196, 0.395, 15.471], [8.533, 3.145, 10.132], [3.661, 0.339, 12.028], [7.074, 5.351, 5.497], [8.817, 5.601, 9.068], [9.857, 3.73, 12.397], [9.993, 3.36, 6.26], [0.501, 5.216, 10.574], [2.353, 1.042, 11.362], [3.708, 4.437, 5.972], [0.637, 9.958, 9.742], [3.584, 1.677, 6.58], [1.25, 1.922, 13.715], [7.146, 3.866, 6.166], [3.08, 3.442, 10.39], [2.562, 8.321, 10.144], [8.478, 10.036, 9.99], [2.432, 5.448, 14.132], [5.812, 2.971, 5.935], [8.12, 2.847, 17.428], [0.707, 6.668, 24.399], [7.71, 6.667, 24.392], [4.21, 0.048, 22.922], [5.959, 2.713, 24.022], [7.71, 0.05, 22.923], [5.959, 4.184, 22.63], [9.462, 6.712, 22.437], [9.459, 2.713, 24.029], [5.846, 5.7, 18.679], [5.85, 9.502, 17.568], [7.764, 5.808, 17.049], [1.4, 7.072, 17.115], [5.961, 6.711, 22.436], [9.46, 4.184, 22.638], [4.315, 1.904, 16.703], [2.595, 6.566, 15.316], [4.242, 5.831, 20.753], [9.192, 4.362, 16.492], [7.71, 5.298, 22.919], [7.706, 3.861, 24.45], [7.611, 5.64, 20.586], [0.71, 5.3, 22.925], [9.214, 9.991, 19.756], [6.578, 2.906, 19.925], [9.33, 4.768, 18.779], [7.347, 4.304, 18.855], [2.475, 10.293, 20.199], [2.562, 8.721, 17.074], [10.444, 8.551, 17.028], [2.456, 1.464, 22.44], [2.458, 9.436, 22.638], [1.132, 10.28, 16.914], [0.51, 10.288, 20.71], [1.643, 9.392, 15.038], [0.708, 0.051, 22.925], [5.961, 1.461, 22.439], [5.902, 6.859, 20.339], [2.456, 6.715, 22.441], [5.109, 0.91, 18.238], [4.21, 5.299, 22.921], [8.858, 8.068, 19.486], [4.211, 6.665, 24.395], [5.009, 7.838, 16.674], [9.458, 9.435, 22.633], [4.21, 3.858, 24.448], [4.316, 0.31, 20.795], [5.96, 9.433, 22.632], [6.108, 1.044, 20.121], [7.704, 0.076, 20.883], [7.629, 9.331, 16.562], [0.709, 1.418, 24.4], [2.805, 8.393, 20.044], [9.645, 6.263, 20.117], [2.459, 2.712, 24.025], [2.356, 1.677, 16.068], [7.708, 9.109, 24.45], [0.706, 9.11, 24.45], [0.8, 5.432, 20.876], [4.475, 3.75, 17.32], [2.411, 6.512, 20.19], [2.458, 7.963, 24.026], [4.21, 9.108, 24.449], [0.71, 3.861, 24.452], [7.85, 3.963, 14.962], [7.71, 1.418, 24.399], [2.955, 6.078, 18.137], [4.209, 1.416, 24.394], [2.46, 4.185, 22.636], [9.459, 1.464, 22.443], [5.96, 7.961, 24.022], [9.458, 7.962, 24.023], [8.705, 7.54, 16.61], [4.629, 5.747, 17.065], [0.89, 10.472, 13.622], [8.364, 7.416, 14.692], [4.844, 7.794, 13.878], [5.82, 8.547, 19.329], [5.295, 5.573, 15.055], [10.306, 6.066, 16.299], [8.554, 0.832, 16.745], [3.128, 10.022, 13.292], [3.658, 8.85, 15.246], [7.872, 7.384, 12.898], [5.059, 6.283, 13.734], [7.007, 2.74, 14.598], [7.466, 0.277, 18.516], [6.754, 2.936, 13.054], [4.701, 10.384, 15.941], [0.19, 3.222, 15.867], [2.278, 0.49, 18.428], [10.022, 0.422, 18.11], [7.782, 1.454, 14.865], [9.274, 6.261, 12.232], [6.222, 6.126, 12.755], [5.647, 2.588, 15.278], [0.707, 6.954, 18.989]]}, "run_times": ["melt and quench of 2 cells with the learned potential PET-MAD, 64 runs (169 atoms): 2,249 to 5,240 s each on 4 vCPUs (AMD EPYC, Intel Xeon).", "r²SCAN relaxation, 126 runs (169 atoms): 118 to 813 s each on 16 vCPUs (AMD EPYC, Intel Xeon).", "HSE06 single point, 3 runs (169 atoms): 500 to 731 s each on 16 vCPUs (AMD EPYC)."]}